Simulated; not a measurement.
{"formula": "Li6Fe2O7", "space_group": "P-1", "property": "magnetic ground state among collinear orders", "method": {"name": "r²SCAN+U (U = 2.5 eV on Fe)", "program": "dft", "known_error": "On oxides and halides with a U in our tests, it told rightly whether a magnet has a net moment or is an antiferromagnet in 158 of 184, missed measured ordered moments by 0.3 μB on average, and gave an order to 10 of 11 that really have none. Its competing phases and elements may have used any of our builds. Put on one zero, their energies agreed within 0.13 meV per atom in nine of ten, but about one magnetic run in fifty ended in another state."}, "notes": ["The moments are spins alone, and a site's is that within a sphere whose radius is about 0.4 of its atom's shortest bond.", "A label such as O3 counts that element's sites, in the structure's order.", "In our tests on oxides, the gap in r²SCAN with a U missed measured ones by 0.5 eV on average, and was about as often too wide as too narrow."], "caution": "Some of these results are doubtful; see the notes after them.", "values": {"magnetic_order": "antiferromagnetic", "kind_of_order_is_decided_in_this_method": true, "net_moment_μB_per_formula_unit": 0.0, "site_moments_μB": {"Fe": [3.17, -3.17], "O3": [0.06, -0.06]}, "list_of_orders": [{"order": "the ground state's order (spins opposed in all of the Fe–Fe pairs at 2.90 Å, all at 3.20 Å, all at 3.95 Å and none at 5.02 Å)", "energy_meV_per_magnetic_atom": -166}, {"order": "spins opposed in all of the Fe–Fe pairs at 2.90 Å, all at 3.20 Å, all at 3.95 Å and all at 5.02 Å", "energy_meV_per_magnetic_atom": -165}, {"order": "spins opposed in none of the Fe–Fe pairs at 2.90 Å, all at 3.20 Å, all at 3.95 Å and none at 5.02 Å", "energy_meV_per_magnetic_atom": -145}, {"order": "spins opposed in all of the Fe–Fe pairs at 2.90 Å, none at 3.20 Å, none at 3.95 Å and all at 5.02 Å", "energy_meV_per_magnetic_atom": -30}, {"order": "parallel spins", "energy_meV_per_magnetic_atom": 0}]}, "structure": {"cell": {"a": 4.966, "b": 5.169, "c": 5.598, "alpha": 89.23, "beta": 71.77, "gamma": 83.86}, "sites": [["Li", "2i", 0.2734, 0.568, 0.4349], ["Li", "2i", 0.2726, 0.1275, 0.1618], ["Li", "2i", 0.3105, 0.1272, 0.6963], ["Fe", "2i", 0.2346, 0.659, 0.9411], ["O", "1a", 0, 0, 0], ["O", "2i", 0.011, 0.503, 0.7737], ["O", "2i", 0.4771, 0.7564, 0.6451], ["O", "2i", 0.453, 0.7424, 0.1264]], "relaxed_in": "r²SCAN+U (U = 2.5 eV on Fe)", "starting_structure": "a calculated one from the Open Quantum Materials Database"}, "ground_state": {"method": "r²SCAN+U", "program": "dft", "energy_above_hull_meV_per_atom": 0}, "notes_on_the_results": {"notes": ["By their coarse meshes of k-points, the list's energies can be several meV off.", "Spins are opposed in all of the Fe–Fe pairs at 2.90 Å and in all at 3.20 Å. The pairs that O bridges at over 140° are Fe–O–Fe at 3.95 Å (180°), all opposed.", "This is the lowest state found from 25 collinear starts. The list's distances and energies, per Fe, are from rougher runs with fewer k-points, on one structure close to the final one. With the two compared states relaxed and with the full k-points, this state lies 139 meV per Fe below parallel spins. The list leaves out further states, from −14.9 up. In the list, the state at 0 is a metal.", "The electrons with a U may settle in several states, and this is the lowest that a search found in this cell."]}}